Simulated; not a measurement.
{"material": "amorphous Ge₇Se₅₅Te₃₈", "nominal_atomic_percent": {"Ge": 7.0, "Se": 55.0, "Te": 38.0}, "how_its_cells_were_made": "A learned potential (a NEP) cooled 6 melts of about 100 atoms (starting temperature 1200 K) at 0.7 K/ps, under 0.3 GPa, and another, PET-MAD, annealed them. VASP, in r²SCAN+rVV10 without spin, then relaxed each glass's atoms and volume at 0 K. The melts were cooled under a load, which was chosen to bring six trial glasses near their measured densities. So fast a quench leaves more disorder than a real glass has, and the composition may really crystallise or unmix.", "cell": "Number 3 of 6. One cell's values scatter about the glass's.", "atoms_in_the_cell": {"Ge": 7, "Se": 55, "Te": 38}, "structure": {"method": "A learned potential's quench, last relaxed in r²SCAN+rVV10 by our DFT code.", "cubic_cell_side_angstrom": 14.873, "positions_angstrom": {"Ge": [[11.64, 8.45, 14.5], [14.81, 11.26, 7.75], [4.8, 2.66, 10.82], [13.08, 9.74, 2.73], [2.96, 11.0, 9.98], [11.26, 11.55, 9.44], [2.33, 9.0, 12.78]], "Se": [[5.02, 13.34, 0.35], [4.83, 6.95, 0.7], [0.27, 5.74, 6.75], [14.7, 8.93, 7.26], [7.47, 4.54, 2.23], [2.13, 12.1, 8.04], [10.49, 11.05, 11.67], [11.76, 10.51, 4.54], [4.43, 10.0, 13.35], [7.77, 6.01, 5.28], [12.53, 7.43, 2.95], [9.84, 13.33, 8.69], [9.97, 13.0, 2.21], [0.54, 10.18, 3.14], [12.8, 6.65, 0.73], [12.31, 8.3, 12.22], [0.36, 3.58, 13.39], [7.63, 14.64, 13.81], [10.6, 2.21, 12.96], [4.72, 11.11, 5.94], [5.09, 9.25, 4.55], [11.48, 1.12, 4.91], [4.57, 4.85, 10.09], [13.47, 4.16, 3.18], [11.49, 5.51, 6.32], [14.25, 12.28, 5.68], [14.79, 14.51, 6.26], [12.38, 10.5, 0.58], [13.59, 12.11, 9.61], [3.23, 7.91, 5.13], [0.83, 4.58, 3.87], [10.9, 9.79, 7.9], [4.01, 1.11, 9.17], [10.69, 5.18, 8.57], [11.59, 14.05, 0.93], [8.41, 7.69, 6.72], [3.93, 4.64, 4.48], [6.45, 11.45, 1.01], [13.36, 6.16, 12.53], [4.58, 9.35, 9.42], [1.08, 10.0, 11.03], [2.75, 6.73, 12.22], [7.19, 2.67, 11.23], [8.88, 7.66, 10.66], [13.17, 0.35, 10.57], [8.58, 11.93, 6.14], [0.63, 9.28, 14.4], [4.31, 2.48, 5.26], [9.27, 8.35, 14.51], [2.01, 4.83, 0.03], [9.73, 14.65, 10.63], [8.02, 11.01, 3.99], [3.67, 1.92, 12.79], [5.15, 13.9, 4.22], [14.42, 1.94, 14.84]], "Te": [[10.88, 1.79, 0.56], [8.34, 1.45, 2.01], [6.58, 7.01, 2.55], [0.54, 6.29, 11.0], [12.76, 8.29, 8.76], [12.66, 0.54, 7.22], [9.87, 5.11, 1.42], [9.75, 9.11, 3.77], [4.43, 6.22, 6.64], [2.25, 3.38, 2.08], [7.26, 6.83, 8.92], [2.25, 14.81, 10.67], [12.69, 13.92, 12.73], [6.18, 10.83, 8.01], [14.17, 3.33, 6.99], [7.61, 2.83, 7.86], [7.32, 13.94, 11.43], [2.38, 5.05, 8.32], [6.83, 0.28, 7.51], [8.33, 14.37, 5.26], [5.47, 1.35, 3.15], [4.86, 3.56, 14.36], [1.36, 8.22, 1.73], [1.18, 14.86, 0.3], [13.32, 1.62, 3.29], [0.37, 13.1, 13.14], [5.78, 7.83, 13.39], [7.41, 2.48, 13.78], [8.19, 10.18, 11.09], [3.88, 12.8, 11.66], [10.24, 2.74, 9.07], [13.02, 2.85, 11.23], [9.3, 5.91, 13.7], [8.81, 11.7, 0.29], [2.71, 13.41, 3.72], [9.84, 4.33, 4.9], [0.46, 2.8, 9.42], [3.02, 12.09, 1.25]]}}, "density": {"method": "The volume that VASP's r²SCAN+rVV10 gave after the learned potential's quench.", "known_error": "It was about 4% under the measured density in 32 chalcogenide glasses and films.", "g_per_cm3": 4.9}, "thermal_conductivity": {"method": "Calculated by the harmonic theory of Allen and Feldman, in r²SCAN+rVV10 without spin, by our plane-wave PAW DFT code. That relaxed the cell's atoms again at its volume, to 0.003 eV/Å, and found its force constants by perturbation theory, at 300 eV and Γ. They were interpolated to 4×4×4 wavevectors, with the long-ranged forces of the Born charges. A mode's diffusivity sums its couplings to the others by the heat flux, and we gave that sum's delta function a Gaussian's standard deviation of 0.31 meV, which is four spacings of the lower half of the modes. The modes have Bose–Einstein statistics, and the structure is frozen at every temperature. Anharmonicity, the long free paths of sound waves, any electrons' heat and a film's interfaces are left out.", "known_error": "It usually reads low, and it failed its check on changes. For about 35 chalcogenide glasses and films at room temperature, it gave a median of about 0.75 of the measured value, and 0.6 to 1.15 for eight in ten. Most bulk selenides read about 0.7, as did Ge₂Sb₂Te₅, the best-measured film, while one laboratory's films and two Te-rich glasses mostly read high. It followed the changes among bulk Ge–Ga–Se glasses, but among like tellurides it did worse than assuming none. Other temperatures are unchecked, and many such glasses soften or crystallise below 600 K.", "at_300_k_w_per_m_k": 0.13, "along_x_y_and_z_at_300_k_w_per_m_k": [0.136, 0.12, 0.135], "by_temperature_w_per_m_k": {"100 K": 0.123, "150 K": 0.127, "200 K": 0.129, "250 K": 0.13, "300 K": 0.13, "400 K": 0.131, "500 K": 0.131, "600 K": 0.131}}, "dielectric_response": {"method": "Perturbation theory in r²SCAN+rVV10 by our DFT code, on one shifted k-point, with the ions' part from the harmonic modes at Γ. One soft mode can dominate that part in a cell.", "known_error": "These weren't checked against measurements, and defect levels in a quenched cell's gap can inflate them. In 99 chalcogenide cells the electronic constant was a median 6% above that of a method in VASP, and the static one 9%. In this cell, the program warned that the k-points may be too few for this response.", "electronic_dielectric_constant": 11.6, "static_dielectric_constant": 19.0, "mean_born_charges_e": {"Ge": 2.56, "Se": -0.68, "Te": 0.52}}, "run_times": ["r²SCAN+rVV10 relaxation, perturbation theory with a field and Allen–Feldman sums in our DFT code (100 atoms): 3,135 s on 16 vCPUs (AMD EPYC)."]}